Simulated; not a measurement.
{"formula": "Na8OI3Br3", "space_group": "R-3m", "property": "band gap", "method": {"name": "HSE06, without phonons or spin–orbit coupling, but for the values that name the coupling", "program": "dft", "known_error": "In our tests on 150 semiconductors to which it gave 1 to 4 eV, HSE06 missed the measured gap by 0.3 eV on average, and was up to about 1 eV too narrow in ionic ones."}, "notes": ["The change that spin–orbit coupling makes to the gap is from HSE06 made self-consistent with it.", "In our tests on 16 gaps under 4 eV, HSE06 with the coupling was 0.2 eV narrower than measured on average, and it can be 1 eV narrower in an ionic crystal."], "structure": {"cell": {"a": 8.428, "c": 21.363}, "sites": [["Na", "6c", 0, 0, 0.2577], ["Na", "18h", 0.1306, 0.8694, 0.0608], ["O", "3a", 0, 0, 0], ["I", "9d", 0.5, 0, 0.5], ["Br", "9e", 0.5, 0, 0]], "relaxed_in": "r²SCAN+rVV10", "starting_structure": "a calculated one from the Alexandria database"}, "values": {"band_gap_eV": 3.92, "gap_type": "direct", "valence_top_at": "Γ", "conduction_bottom_at": "Γ", "least_direct_gap_eV": 3.92, "band_gap_with_spin_orbit_eV": 3.86, "least_direct_gap_with_spin_orbit_eV": 3.86}, "ground_state": {"method": "r²SCAN+rVV10", "program": "dft", "energy_above_hull_meV_per_atom": 54, "band_gap_eV": 3.05, "band_gap_with_spin_orbit_eV": 3.03, "magnetic_order": "none"}, "run_times": {"this_property": ["HSE06 single point with band energies (15 atoms, 16 k-points, bands at 2 k-points): 29 s on 16 vCPUs (Intel Xeon).", "HSE06 single point (15 atoms, 2×2×2 k-mesh): 6 s on 16 vCPUs (Intel Xeon).", "HSE06+SOC single point (15 atoms, 2×2×2 k-mesh): 51 s on 16 vCPUs (Intel Xeon).", "Together these used 23 vCPU-minutes."]}}